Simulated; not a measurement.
{"material": "amorphous SiO₂/largely crystalline HfO₂ with an oxide layer of 50% Sn and 50% Sr", "family": "dipole layers between amorphous silica and largely crystalline hafnia", "design": {"dopant": "Sr", "codopant": "Sn", "share": 50}, "added_cations_1e14_per_cm2": {"Sn": 3.63, "Sr": 3.63}, "method": "Learned potentials made this structure. NEP89 quenched the two films, and PET-MAD relaxed them, and then, with every mass set to 25 u, melted the middle of the stack at 5000 K, held it at 3200 K for 4.5 ps, cooled it to 1400 K in 9 ps and then to 100 K, and relaxed it. r²SCAN at 500 eV (PAW, Γ point, dipole correction) then relaxed it for up to 12 steps, towards 0.12 eV/Å. Atoms tagged 0 stayed where the potentials put them, and those tagged 2 moved as one body. The undoped stacks' and crystalline oxides' values were calculated beforehand in the DFT code, with the same PAW files. A threshold shift is the vacuum step of a blank, which is the same stack with a layer of HfO₂, less this stack's.", "check_against_measurements": "This method missed its check: for six elements, differences between mean shifts were 0.32 V off, where 0.25 was allowed and predicting no change gives 0.44. That supports a large change's direction, and not its size. The other quantities are unchecked. No measured shift was compared for Sn. Measured with Sr alone, in other stacks: the most negative of five caps of unknown dose (Kirsch et al., Applied Physics Letters, 2008), whose shifts were 0.25 to 0.6 V in size (Sivasubramani et al., VLSI Symposium 2007).", "limits": "There is no silicon channel, gate metal or fixed charge, and the layer was put at the interface by hand. The potentials have no explicit long-range electrostatics. PET-MAD's energies favour large dipoles more than r²SCAN's do, so it probably exaggerates differences between layers. The slab's free faces can set its gap. The melt's height is fixed by an assumed volume for each oxide, which the added thickness mostly repeats.", "note": "This is one small glass. Its step scatters from glass to glass by 0.6 to 1.2 V, depending on the layer, so only the mean of many is a prediction. A state's shares are as the DFT code divides it among the atoms, and another division would give other shares.", "zero_of_the_shifts": "The blank only adds HfO₂ to HfO₂, which should shift nothing, yet its vacuum step lies 0.26 ± 0.05 V from that of the stack with no layer, for an unknown cause. So the zero of these shifts is unsure by about that much, and those from the blank were mostly more negative than the measured ones.", "threshold_shift_of_all_cells_V": {"mean": -0.624, "standard_error": 0.077, "cells": 123, "mean_from_the_stack_with_no_layer": -0.378}, "r2SCAN": {"vacuum_step_hafnia_less_silica_eV": -0.936, "slab_gap_eV": 3.28, "highest_filled_state_shares": {"O": 0.94, "Si": 0.0, "Hf": 0.04, "Sr": 0.02, "Sn": 0.0}, "lowest_empty_state_shares": {"O": 0.59, "Si": 0.03, "Hf": 0.08, "Sr": 0.03, "Sn": 0.27}, "threshold_shift_V": -0.014, "largest_force_left_eV_per_angstrom": 0.119, "dopants": {"Sn": {"effective_coordination_number": 5.31, "oxygen_bond_angstrom": 2.038, "share_of_its_oxygens_on_Si": 0.25, "share_of_its_oxygens_on_Hf": 0.8}, "Sr": {"effective_coordination_number": 5.31, "oxygen_bond_angstrom": 2.538, "share_of_its_oxygens_on_Si": 0.55, "share_of_its_oxygens_on_Hf": 0.5}}, "Si_O_Si_bridges": 43, "oxygens_on_one_Si": 10, "O_O_bonds": 0}, "structure_from_the_learned_potentials": {"cell_angstrom": [10.5, 10.5, 29.0], "elements": "O O O O Si O O Si O O O Si O O Si O O Si O O O O O O O O O O Si O Si O Si O O Si O Si O O O O Si O Si O O Si O O Si Si Si O O Si O O O O O Si Si O Si Si O Si Si Si O O O O O O O O O O Hf Hf Hf Hf Hf O Hf O O Hf Hf O O O O O O O O Hf O O O Hf Hf O Hf O O Hf Hf O Hf O O Hf O O O O O O Hf O O Hf Hf Hf O O Hf Hf Hf O Hf O O O O O O O O O Sr O O O Sn O O Sn Sr O O Sn O O Sn O O Sr Sr O", "tags": "01000010101100001000110010110110011101110110101010101000111111100011011021212121222121112212122222112212122111122221211112211211211122221111122111111111111111111111", "positions_angstrom": [[1.927, 1.31, 7.666], [6.911, 7.586, 14.219], [3.949, 4.829, 5.895], [0.362, 1.265, 5.545], [1.901, 1.433, 6.033], [4.692, 8.739, 5.411], [9.083, 6.144, 14.381], [2.369, 4.428, 6.025], [1.146, 1.027, 12.92], [0.579, 6.617, 7.469], [3.2, 7.491, 11.859], [6.002, 5.236, 11.817], [9.398, 4.539, 7.246], [5.057, 4.369, 8.096], [8.849, 8.543, 6.091], [2.846, 0.21, 5.519], [0.662, 8.371, 12.157], [0.757, 1.27, 8.783], [10.086, 7.746, 5.37], [2.122, 8.178, 5.89], [7.292, 0.269, 15.149], [8.699, 7.373, 12.074], [7.41, 8.107, 5.458], [7.438, 3.297, 8.471], [2.395, 4.355, 10.321], [5.612, 6.641, 6.705], [4.701, 7.983, 9.64], [1.151, 5.8, 12.063], [5.364, 5.053, 6.665], [10.483, 3.596, 11.752], [3.663, 3.659, 11.051], [6.166, 9.104, 7.529], [8.04, 3.655, 6.994], [2.887, 2.707, 12.113], [0.044, 4.918, 9.551], [9.879, 8.825, 8.932], [9.86, 1.13, 7.978], [8.479, 9.681, 15.371], [3.296, 0.404, 11.23], [1.135, 1.674, 10.264], [2.357, 2.89, 5.472], [9.113, 9.419, 10.368], [8.43, 7.458, 13.673], [6.804, 4.389, 6.184], [2.056, 1.35, 11.67], [1.598, 4.3, 7.48], [5.808, 6.814, 11.699], [5.981, 8.136, 6.221], [4.747, 2.968, 10.016], [1.528, 5.65, 5.27], [4.97, 0.267, 11.164], [9.491, 1.085, 6.391], [5.992, 3.741, 9.234], [8.904, 10.156, 5.939], [3.611, 9.394, 7.717], [0.962, 7.053, 5.952], [4.497, 4.668, 11.986], [0.608, 9.881, 8.778], [10.321, 7.486, 9.818], [5.142, 9.299, 11.897], [5.944, 1.312, 11.843], [9.814, 8.17, 11.213], [4.676, 7.892, 11.278], [8.875, 8.168, 7.665], [4.966, 9.235, 8.608], [0.256, 5.11, 7.984], [6.656, 4.625, 10.429], [0.871, 4.622, 10.92], [3.306, 9.262, 6.117], [1.778, 7.204, 12.581], [5.276, 0.017, 9.551], [8.444, 2.309, 6.171], [2.58, 6.631, 23.668], [2.76, 2.875, 19.537], [2.576, 1.382, 23.671], [5.465, 9.025, 16.541], [6.078, 9.071, 23.726], [4.454, 0.352, 18.071], [4.325, 1.421, 21.716], [9.246, 7.743, 19.16], [9.579, 5.26, 22.196], [4.328, 2.674, 23.3], [0.829, 7.923, 23.298], [9.676, 3.992, 18.185], [7.827, 7.924, 23.298], [9.671, 0.162, 19.993], [0.677, 6.739, 19.594], [9.654, 2.71, 19.802], [7.827, 1.424, 21.716], [0.828, 2.673, 23.299], [0.941, 1.592, 19.526], [2.579, 9.071, 23.73], [9.358, 3.919, 16.084], [0.83, 4.145, 21.91], [0.824, 1.422, 21.714], [2.579, 3.822, 23.728], [9.577, 6.628, 23.668], [7.825, 6.673, 21.714], [6.111, 2.648, 19.153], [2.686, 9.492, 17.984], [6.076, 6.63, 23.668], [9.578, 3.819, 23.721], [2.511, 5.756, 19.98], [2.581, 0.01, 22.201], [9.889, 9.366, 18.093], [6.078, 1.381, 23.671], [6.078, 5.26, 22.197], [6.656, 3.014, 15.822], [9.611, 5.371, 20.052], [7.805, 6.367, 19.581], [4.33, 1.626, 19.611], [7.828, 9.396, 21.91], [6.078, 0.01, 22.201], [9.579, 9.068, 23.722], [6.079, 3.822, 23.725], [7.984, 1.38, 19.551], [4.326, 6.671, 21.711], [6.472, 5.507, 16.039], [4.288, 8.576, 19.294], [4.428, 5.169, 18.015], [5.972, 5.637, 20.153], [4.328, 4.144, 21.911], [4.328, 7.922, 23.298], [6.519, 7.441, 18.357], [2.13, 4.833, 15.886], [7.829, 2.674, 23.299], [7.841, 4.581, 14.777], [5.965, 3.912, 17.549], [4.328, 9.394, 21.912], [0.451, 8.326, 16.567], [2.679, 4.002, 17.717], [4.277, 6.603, 19.45], [9.58, 0.009, 22.199], [0.832, 9.396, 21.912], [2.579, 5.259, 22.198], [7.828, 4.146, 21.909], [1.124, 8.564, 19.138], [7.821, 10.24, 18.292], [6.106, 0.235, 20.124], [0.604, 5.635, 17.885], [2.807, 10.036, 16.11], [9.578, 1.377, 23.671], [0.827, 6.67, 21.714], [0.926, 0.26, 18.033], [1.088, 9.74, 14.532], [8.293, 8.507, 16.478], [2.948, 7.386, 17.55], [9.108, 8.936, 14.056], [1.584, 6.727, 16.242], [8.445, 2.241, 17.758], [4.145, 2.841, 17.114], [5.943, 9.459, 18.497], [0.728, 3.586, 14.024], [0.912, 2.943, 17.864], [8.709, 2.744, 14.004], [6.562, 7.459, 16.214], [9.648, 0.201, 15.958], [6.985, 4.675, 12.952], [8.409, 1.904, 15.813], [2.633, 0.324, 20.032], [7.764, 4.86, 18.258], [8.121, 2.429, 11.728], [4.802, 0.755, 15.622], [1.847, 7.285, 14.204]]}, "structure_after_r2SCAN": {"cell_angstrom": [10.5, 10.5, 29.0], "elements": "O O O O Si O O Si O O O Si O O Si O O Si O O O O O O O O O O Si O Si O Si O O Si O Si O O O O Si O Si O O Si O O Si Si Si O O Si O O O O O Si Si O Si Si O Si Si Si O O O O O O O O O O Hf Hf Hf Hf Hf O Hf O O Hf Hf O O O O O O O O Hf O O O Hf Hf O Hf O O Hf Hf O Hf O O Hf O O O O O O Hf O O Hf Hf Hf O O Hf Hf Hf O Hf O O O O O O O O O Sr O O O Sn O O Sn Sr O O Sn O O Sn O O Sr Sr O", "tags": "01000010101100001000110010110110011101110110101010101000111111100011011021212121222121112212122222112212122111122221211112211211211122221111122111111111111111111111", "positions_angstrom": [[1.927, 1.31, 7.666], [6.986, 7.513, 14.073], [3.949, 4.829, 5.895], [0.362, 1.265, 5.545], [1.901, 1.433, 6.033], [4.692, 8.739, 5.411], [9.172, 6.096, 14.315], [2.369, 4.428, 6.025], [1.2, 1.013, 12.913], [0.579, 6.617, 7.469], [3.253, 7.456, 11.779], [6.046, 5.216, 11.794], [9.398, 4.539, 7.246], [5.057, 4.369, 8.096], [8.849, 8.543, 6.091], [2.846, 0.21, 5.519], [0.732, 8.347, 12.089], [0.757, 1.27, 8.783], [10.086, 7.746, 5.37], [2.122, 8.178, 5.89], [7.398, 0.187, 15.005], [8.796, 7.238, 11.971], [7.41, 8.107, 5.458], [7.438, 3.297, 8.471], [2.441, 4.317, 10.294], [5.612, 6.641, 6.705], [4.752, 7.965, 9.612], [1.186, 5.788, 11.982], [5.364, 5.053, 6.665], [10.553, 3.546, 11.725], [3.706, 3.631, 11.037], [6.166, 9.104, 7.529], [8.04, 3.655, 6.994], [2.93, 2.673, 12.091], [0.06, 4.884, 9.544], [9.903, 8.813, 8.91], [9.86, 1.13, 7.978], [8.576, 9.596, 15.224], [3.329, 0.362, 11.233], [1.167, 1.631, 10.26], [2.357, 2.89, 5.472], [9.147, 9.368, 10.352], [8.511, 7.377, 13.562], [6.804, 4.389, 6.184], [2.096, 1.321, 11.65], [1.598, 4.3, 7.48], [5.85, 6.791, 11.677], [5.981, 8.136, 6.221], [4.783, 2.933, 10.003], [1.528, 5.65, 5.27], [5.001, 0.244, 11.156], [9.491, 1.085, 6.391], [5.998, 3.735, 9.219], [8.904, 10.156, 5.939], [3.611, 9.394, 7.717], [0.962, 7.053, 5.952], [4.549, 4.627, 11.981], [0.613, 9.882, 8.744], [10.403, 7.475, 9.755], [5.187, 9.274, 11.875], [5.96, 1.297, 11.836], [9.881, 8.115, 11.159], [4.73, 7.868, 11.244], [8.875, 8.168, 7.665], [4.966, 9.235, 8.608], [0.256, 5.11, 7.984], [6.663, 4.641, 10.382], [0.915, 4.587, 10.894], [3.306, 9.262, 6.117], [1.839, 7.168, 12.498], [5.281, 0.018, 9.541], [8.444, 2.309, 6.171], [2.737, 6.536, 23.488], [2.923, 2.774, 19.346], [2.733, 1.287, 23.491], [5.573, 8.94, 16.377], [6.234, 8.976, 23.547], [4.6, 0.273, 17.893], [4.482, 1.326, 21.537], [9.397, 7.631, 18.986], [9.735, 5.165, 22.016], [4.485, 2.579, 23.121], [0.986, 7.828, 23.118], [9.834, 3.889, 18.024], [7.984, 7.829, 23.118], [9.819, 0.065, 19.812], [0.831, 6.644, 19.427], [9.802, 2.615, 19.643], [7.984, 1.329, 21.536], [0.985, 2.578, 23.119], [1.09, 1.489, 19.341], [2.735, 8.977, 23.55], [9.52, 3.806, 15.924], [0.986, 4.05, 21.73], [0.981, 1.328, 21.535], [2.735, 3.728, 23.548], [9.733, 6.533, 23.489], [7.982, 6.578, 21.534], [6.257, 2.546, 18.975], [2.832, 9.396, 17.819], [6.233, 6.535, 23.488], [9.735, 3.724, 23.542], [2.665, 5.658, 19.802], [2.737, -0.085, 22.022], [10.024, 9.262, 17.945], [6.234, 1.286, 23.491], [6.234, 5.165, 22.018], [6.797, 2.926, 15.698], [9.766, 5.27, 19.874], [7.957, 6.259, 19.399], [4.477, 1.526, 19.449], [7.984, 9.302, 21.731], [6.235, -0.085, 22.021], [9.735, 8.973, 23.542], [6.235, 3.727, 23.545], [8.126, 1.287, 19.376], [4.482, 6.576, 21.532], [6.599, 5.421, 15.897], [4.436, 8.489, 19.124], [4.558, 5.074, 17.864], [6.125, 5.529, 19.968], [4.484, 4.05, 21.731], [4.484, 7.827, 23.118], [6.646, 7.348, 18.198], [2.262, 4.743, 15.713], [7.985, 2.579, 23.119], [7.981, 4.498, 14.666], [6.094, 3.834, 17.396], [4.485, 9.3, 21.732], [0.552, 8.22, 16.422], [2.834, 3.915, 17.537], [4.431, 6.518, 19.288], [9.736, -0.085, 22.019], [0.988, 9.301, 21.732], [2.735, 5.164, 22.018], [7.984, 4.051, 21.73], [1.267, 8.472, 18.982], [7.954, 10.148, 18.124], [6.253, 0.132, 19.949], [0.747, 5.538, 17.714], [2.936, 9.968, 15.954], [9.735, 1.283, 23.491], [0.984, 6.576, 21.534], [1.064, 0.164, 17.85], [1.186, 9.659, 14.443], [8.402, 8.404, 16.31], [3.075, 7.298, 17.374], [9.187, 8.865, 13.895], [1.694, 6.626, 16.095], [8.631, 2.123, 17.594], [4.288, 2.772, 16.892], [6.079, 9.375, 18.314], [0.839, 3.397, 13.985], [1.066, 2.847, 17.696], [8.792, 2.655, 13.862], [6.655, 7.372, 16.058], [9.752, 0.108, 15.797], [7.071, 4.631, 12.876], [8.525, 1.808, 15.659], [2.787, 0.226, 19.85], [7.921, 4.76, 18.075], [8.156, 2.405, 11.625], [4.913, 0.684, 15.432], [1.951, 7.227, 14.11]]}, "run_times": ["melt and quench of 2 cells with the learned potential PET-MAD, 64 runs (164 atoms): 2,154 to 6,388 s each on 4 vCPUs (AMD EPYC, Intel Xeon).", "r²SCAN relaxation, 127 runs (164 atoms): 113 to 1,072 s each on 16 vCPUs (AMD EPYC, Intel Xeon).", "HSE06 single point, 3 runs (164 atoms): 432 to 1,224 s each on 16 vCPUs (AMD EPYC, Intel Xeon)."]}